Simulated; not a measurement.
{"formula": "YbMnO3", "space_group": "P6_3cm", "property": "magnetic ground state among collinear orders", "method": {"name": "r²SCAN+U (U = 1.7 eV on Mn)", "program": "dft", "known_error": "On oxides and halides with a U in our tests, it told rightly whether a magnet has a net moment or is an antiferromagnet in 158 of 184, missed measured ordered moments by 0.3 μB on average, and gave an order to 10 of 11 that really have none."}, "notes": ["The moments are spins alone, and a site's is that within a sphere whose radius is about 0.4 of its atom's shortest bond.", "A label such as Yb1 counts that element's sites, in the structure's order.", "The values with spin–orbit coupling rest on a further run, with no atom moved and the spins started along c. All the others leave it out.", "r²SCAN binds trivalent Yb too weakly, by about 0.6 eV for each Yb atom beyond its usual error, and divalent YbCl₂ by 0.4, in our tests against measurement. It also puts Yb's filled 4f levels too high, which narrows the gap of a compound of divalent Yb or closes it.", "Beside the open 4f shell of trivalent Ce, Eu or Yb, the gap in r²SCAN+U usually opens at the 4f levels, and was 4 to 8 times too narrow in our tests on five oxides.", "With spin–orbit coupling a gap in r²SCAN+U is usually too narrow, so it needn't be nearer the real one than the gap without."], "caution": "Some of these results are doubtful; see the notes after them.", "structure": {"cell": {"a": 6.062, "c": 11.353}, "sites": [["Yb", "2a", 0, 0, 0], ["Yb", "4b", "1/3", "2/3", 0.0423], ["Mn", "6c", 0.3336, 0, 0.2744], ["O", "2a", 0, 0, 0.2989], ["O", "4b", "1/3", "2/3", 0.2543], ["O", "6c", 0.3066, 0, 0.1097], ["O", "6c", 0.3596, 0, 0.439]], "relaxed_in": "r²SCAN+U (U = 1.7 eV on Mn)", "starting_structure": "a measured one from the Crystallography Open Database"}, "values": {"magnetic_order": "ferrimagnetic", "kind_of_order_is_decided_in_this_method": false, "net_moment_μB_per_formula_unit": 2.33, "magnetisation_T": 0.45, "site_moments_μB": {"Yb1": 0.94, "Yb2": 0.93, "Mn": [3.27, -3.21], "O3": 0.02}, "with_spin_orbit": {"sizes_of_spin_moments_μB": {"Yb": 0.86, "Mn": 3.25}, "net_spin_moment_μB_per_formula_unit": 2.25}, "without_it_on_the_same_k_points": {"sizes_of_spin_moments_μB": {"Yb": 0.93, "Mn": 3.25}, "net_spin_moment_μB_per_formula_unit": 2.33}, "list_of_orders": [{"order": "the ground state's order (spins opposed in 2/3 of the Mn–Mn pairs at 3.51 Å, 4/9 at 6.03 Å, none of the Yb1–Yb2 pairs at 3.54 Å and 1/3 of the Mn–Yb1 pairs at 3.27 Å)", "energy_meV_per_magnetic_atom": -9.8}, {"order": "spins opposed in 2/3 of the Mn–Mn pairs at 3.51 Å, 5/9 at 6.03 Å, none of the Yb1–Yb2 pairs at 3.54 Å and 1/3 of the Mn–Yb1 pairs at 3.27 Å", "energy_meV_per_magnetic_atom": -9.0}, {"order": "spins opposed in 2/3 of the Mn–Mn pairs at 3.51 Å, 5/9 at 6.03 Å, none of the Yb1–Yb2 pairs at 3.54 Å and 2/3 of the Mn–Yb1 pairs at 3.27 Å", "energy_meV_per_magnetic_atom": -8.9}, {"order": "parallel spins", "energy_meV_per_magnetic_atom": 0}, {"order": "Mn opposed to Yb (spins opposed in none of the Mn–Mn pairs at 3.51 Å, none at 6.03 Å, none of the Yb1–Yb2 pairs at 3.54 Å and all of the Mn–Yb1 pairs at 3.27 Å)", "energy_meV_per_magnetic_atom": 2.8}]}, "measured": ["The measured magnetic order of its Mn atoms is antiferromagnetic, with the Yb at the 2a site probably ferromagnetic, down to 1.5 K, by neutron diffraction, on a powder (Fabrèges et al., arXiv:0809.5013, 2008).", "The measured ordered moment of its Mn atoms is 3.23 μB, at 1.5 K, by neutron diffraction, on a powder (Fabrèges et al., arXiv:0809.5013, 2008).", "The measured ordered moment of its Yb atoms is 1.77 μB, on the 4b site, the larger of two, at 1.5 K, by neutron diffraction, on a powder (Fabrèges et al., arXiv:0809.5013, 2008). In Yb the orbital moment adds to the spin and is the larger, so the measured moment can't be compared with a calculated spin, and any nearness of the two is chance.", "A real order can be non-collinear, or repeat over a longer distance than any of the few arrangements that are calculated.", "An ordered moment that is measured by neutrons includes the orbital part, and in an antiferromagnet is lowered by zero-point fluctuations of the spins, while a calculated one is the spin within a sphere."], "ground_state": {"method": "r²SCAN+U", "program": "dft", "energy_above_hull_meV_per_atom": 0}, "notes_on_the_results": {"notes": ["By their coarse meshes of k-points, the list's energies can be several meV off.", "The magnetic order is undecided, since the lowest states are too close to rank with confidence. One of them has opposed spins and no net moment, and the values are for another. Mn spins are opposed in 2/3 of the Mn–Mn pairs at 3.50 Å.", "This is the lowest state found from 24 collinear starts. The list's distances and energies, per Yb or Mn atom, are from rougher runs with fewer k-points, on the structure relaxed from parallel spins. With the two compared states relaxed and with the full k-points, this state lies 10.2 meV per Yb or Mn atom below parallel spins. The list leaves out further states, from −8.8 up. In the list, the states at 0 and +2.8 are metals.", "The electrons with a U may settle in several states, and this is the lowest that a search found in this cell.", "The ground state's band edges weren't searched for again with spin–orbit coupling, so its gap with that may be too wide."]}}